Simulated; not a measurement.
{"material": "amorphous Ta₇₆Ga₁₃Nb₁₁ oxide", "family": "optical oxide films and glasses", "design": {"base": "Ta", "second": "Ga", "second_percent": 13, "third": "Nb", "third_percent": 11, "fourth": null, "fourth_percent": 0}, "nominal_atomic_percent": {"Ga": 3.86, "Nb": 3.26, "O": 70.33, "Ta": 22.55}, "method": "One cell of this glass, which learned potentials quenched from the melt and DFT then relaxed. One cell's values scatter about the glass's. Springs kept the hot anions from pairing. So fast a quench leaves more disorder than a real glass has, and the composition may really crystallise or unmix. VASP then calculated the cells in r²SCAN+rVV10 at one k-point, without spin. A cell counts as relaxed if no force is over 0.15 eV/Å. A learned potential proposes how the ions follow a strain or a field, and directions in which it slides are pinned. That can leave one cell's modulus a fifth too high. The moduli are Voigt's averages, an upper bound. Neighbours are counted within 1.32 times the cation's usual distance to its three nearest anions, and their means are over the cations. The mean bond length averages each kind of bond's median. The formation energy is from the elements' crystals and molecules, whose runs had their own cutoff and k-meshes, with no correction. The electrons' responses are plain r²SCAN's. The spectrum is of independent electrons on a finer mesh, with the empty bands raised by HSE06's shift. Tauc's line is fitted where α is 30,000 to 200,000 per cm, and no gap is given where it ends well below the cells' lowest transitions. The index is at 633 nm, from ε∞ in a finite field, with that spectrum's dispersion.", "check_against_measurements": {"summary": "Against measurements on dense films and bulk glasses of oxides and oxynitrides, this method's mean error, and its root-mean-square error in a change, were: density 1% low and 5% (45 cases); Young's modulus 18% low and 21% (29 cases); index 1% high and 3% (34 cases); dielectric constant κ 3% low and 37% (76 cases); Tauc gap 13% low and 23% (31 cases, and 1 with no value). Over amorphous materials of all sorts, they were 1% high and 2% for 50 bond lengths, and 1% high and 13% for 53 coordination numbers. No formation energy or thermal conductivity was compared.", "properties": {"density": {"bar": "met", "least_change_taken_as_resolved": "12%"}, "Young's modulus": {"bar": "missed, with an error in a change of 21% (23% among films), against a bar of 11% and 64% for predicting no change", "least_change_taken_as_resolved": "26%"}, "refractive index": {"bar": "missed, with an error in a change of 4.1% among films, against a bar of 3.5% and 19% for predicting no change", "least_change_taken_as_resolved": "7%"}, "dielectric constant κ": {"bar": "missed, with an error in a change of 37% (45% among films), against a bar of 15% and 90% for predicting no change", "least_change_taken_as_resolved": "57%"}, "Tauc gap": {"bar": "missed, with an error in a change of 23%, against a bar of 9% and 39% for predicting no change", "least_change_taken_as_resolved": "26%"}, "mean bond length": {"bar": "missed, with an error in a change of 2.7% among films, against a bar of 2% and 22% for predicting no change", "least_change_taken_as_resolved": "4%"}, "mean coordination number": {"bar": "missed, with an error in a change of 13% (15% among films), against a bar of 10% and 69% for predicting no change", "least_change_taken_as_resolved": "17%"}}}, "atoms_in_the_cell": {"Ga": 4, "Nb": 3, "O": 71, "Ta": 23}, "density_g_per_cm3": 7.019, "youngs_modulus_gpa": 90.806, "mean_coordination": 5.667, "mean_bond_length_angstrom": 1.964, "formation_energy_ev_per_atom": -2.899, "static_dielectric_constant": 15.908, "refractive_index": 2.078, "tauc_gap_ev": 4.588, "bulk_modulus_gpa": 69.006, "shear_modulus_gpa": 35.452, "electronic_dielectric_constant": 4.144, "hse06_gap_between_levels_at_gamma_ev": 4.71, "failures": [], "structure_from_the_learned_potential": {"cubic_cell_side_angstrom": 11.243, "positions_angstrom": {"Ga": [[9.958, 3.069, 2.093], [10.01, 8.057, 2.866], [4.259, 2.25, 0.541], [5.178, 4.864, 7.022]], "Nb": [[7.837, 4.656, 4.798], [1.245, 0.716, 10.107], [0.061, 4.907, 4.168]], "O": [[3.8, 6.216, 10.053], [10.462, 8.728, 9.966], [1.883, 5.29, 3.794], [5.086, 7.926, 4.864], [6.624, 1.264, 6.694], [10.248, 5.834, 10.872], [8.232, 2.969, 1.444], [8.213, 10.881, 2.208], [2.189, 8.784, 2.08], [2.433, 0.097, 8.667], [2.34, 7.762, 4.706], [9.599, 5.807, 5.042], [7.224, 8.932, 8.089], [4.611, 8.837, 9.649], [4.324, 10.609, 1.688], [1.301, 9.471, 7.457], [3.988, 1.543, 7.232], [9.623, 4.327, 3.319], [3.27, 7.659, 7.465], [2.432, 9.931, 10.685], [6.097, 4.819, 5.437], [9.324, 0.593, 5.549], [8.488, 4.537, 6.741], [3.579, 2.487, 2.346], [9.346, 2.013, 7.779], [6.165, 3.537, 7.853], [0.077, 6.78, 3.109], [11.034, 0.113, 9.008], [4.504, 2.29, 9.9], [10.446, 7.735, 6.407], [9.172, 7.856, 1.248], [0.268, 4.633, 6.014], [7.827, 7.142, 6.417], [9.441, 6.977, 8.503], [3.399, 4.905, 7.462], [3.904, 10.026, 7.269], [0.786, 2.445, 9.796], [0.817, 0.851, 6.567], [5.668, 6.421, 7.856], [8.981, 8.481, 4.277], [1.439, 4.946, 9.728], [10.326, 1.354, 2.611], [7.204, 2.176, 9.486], [4.042, 6.498, 2.87], [1.776, 0.314, 2.747], [6.306, 9.012, 2.747], [0.435, 11.165, 0.458], [0.653, 3.12, 3.6], [10.198, 4.447, 8.468], [5.696, 6.86, 1.142], [9.211, 3.177, 10.285], [7.354, 10.166, 5.565], [1.666, 7.893, 9.365], [6.711, 10.047, 0.184], [2.816, 1.672, 5.078], [10.769, 9.682, 2.559], [11.181, 3.6, 0.856], [4.556, 4.143, 0.642], [7.78, 2.814, 4.581], [2.732, 1.097, 0.246], [2.995, 10.314, 5.111], [7.196, 6.064, 3.477], [9.063, 0.514, 11.232], [2.295, 6.182, 1.142], [7.684, 5.226, 9.24], [9.778, 9.855, 7.306], [5.914, 11.24, 9.018], [6.243, 0.547, 3.664], [6.083, 1.346, 0.81], [0.673, 6.481, 7.751], [7.475, 7.727, 10.186]], "Ta": [[2.879, 9.336, 8.869], [8.578, 8.843, 6.014], [10.193, 5.761, 6.905], [10.33, 0.536, 7.233], [7.354, 6.927, 8.31], [7.831, 1.873, 0.047], [7.454, 0.871, 5.161], [11.216, 8.335, 8.144], [2.502, 6.06, 8.624], [8.304, 3.568, 8.537], [11.051, 4.117, 10.32], [2.079, 6.985, 2.899], [3.599, 8.594, 5.774], [6.313, 10.785, 2.029], [9.338, 7.429, 10.713], [2.523, 10.49, 1.3], [5.429, 1.801, 8.41], [10.062, 11.103, 1.636], [4.118, 5.888, 0.646], [2.179, 2.0, 3.396], [5.817, 7.241, 3.074], [6.303, 9.572, 9.686], [2.698, 0.337, 6.537]]}}, "structure_relaxed_by_dft": {"cubic_cell_side_angstrom": 11.148, "positions_angstrom": {"Ga": [[10.068, 2.908, 2.18], [9.67, 7.71, 2.734], [4.211, 2.314, 0.49], [5.024, 4.752, 7.133]], "Nb": [[7.589, 4.904, 4.949], [1.32, 0.652, 9.979], [0.037, 4.834, 4.134]], "O": [[3.678, 6.365, 9.979], [10.175, 8.476, 10.085], [1.865, 5.068, 3.617], [4.95, 7.989, 4.713], [6.644, 1.435, 6.595], [10.412, 5.65, 10.841], [8.281, 2.821, 1.583], [8.013, 0.067, 1.591], [2.086, 8.682, 2.093], [2.539, 0.086, 8.592], [2.221, 7.554, 4.686], [9.487, 5.644, 5.124], [7.287, 8.752, 7.798], [4.692, 8.73, 9.34], [4.218, 10.605, 1.883], [1.405, 9.329, 7.25], [4.059, 1.53, 7.134], [9.701, 4.481, 3.028], [3.267, 7.567, 7.419], [2.739, 9.823, 10.639], [5.836, 4.816, 5.509], [9.447, 0.875, 5.61], [8.179, 4.937, 7.084], [3.495, 2.589, 2.243], [9.177, 1.999, 7.965], [6.184, 3.556, 7.976], [0.037, 6.706, 3.15], [11.138, 10.702, 8.905], [4.403, 2.188, 9.77], [10.27, 7.757, 6.404], [8.744, 7.217, 1.247], [0.369, 4.637, 6.014], [7.513, 7.043, 6.126], [9.406, 6.954, 8.424], [3.25, 4.81, 7.455], [3.928, 9.958, 7.108], [0.576, 2.199, 9.397], [0.876, 0.957, 6.673], [5.606, 6.238, 8.033], [8.801, 8.289, 4.199], [1.526, 4.736, 9.64], [10.251, 1.09, 2.545], [7.095, 2.253, 9.669], [3.99, 6.514, 2.774], [1.726, 0.371, 2.709], [6.404, 9.072, 2.728], [0.579, 10.849, 0.424], [0.479, 2.96, 3.658], [10.16, 4.366, 8.418], [5.619, 7.002, 1.077], [9.175, 3.192, 10.375], [7.536, 10.284, 5.451], [1.556, 8.004, 9.35], [6.377, 9.957, 0.147], [2.846, 1.675, 4.989], [10.274, 9.327, 2.162], [0.191, 3.206, 0.839], [4.565, 4.202, 0.514], [7.859, 3.093, 4.706], [2.629, 1.136, 0.187], [2.835, 10.222, 4.994], [7.049, 6.036, 3.452], [9.32, 0.613, 10.803], [2.209, 6.099, 1.086], [7.886, 5.363, 9.593], [9.663, 9.89, 7.211], [6.153, 11.138, 8.797], [6.396, 0.695, 3.607], [5.918, 1.395, 0.846], [0.669, 6.565, 7.753], [7.342, 7.71, 9.951]], "Ta": [[2.918, 9.239, 8.754], [8.474, 8.731, 5.95], [10.214, 5.715, 6.953], [10.282, 0.626, 7.319], [7.337, 6.753, 8.105], [7.848, 1.706, 0.226], [7.566, 1.056, 5.121], [11.023, 8.534, 8.192], [2.404, 6.039, 8.573], [8.226, 3.615, 8.714], [11.058, 3.935, 10.295], [1.994, 6.85, 2.863], [3.443, 8.531, 5.694], [6.128, 10.834, 1.993], [9.113, 6.984, 10.589], [2.444, 10.345, 1.31], [5.484, 1.739, 8.366], [9.977, 10.917, 1.327], [4.062, 5.931, 0.63], [2.145, 2.047, 3.341], [5.765, 7.325, 2.988], [6.364, 9.42, 9.534], [2.714, 0.355, 6.456]]}}, "run_times": ["melt and quench on the learned potential PET-MAD-S 1.6 (with VASP's single points, to correct its pressure), 6 runs (101 to 102 atoms): 7,483 to 10,038 s each on 4 vCPUs (AMD EPYC).", "r²SCAN+rVV10 relaxation in VASP, 6 runs (101 to 102 atoms): 703 to 3,863 s each on 16 vCPUs (AMD EPYC, Intel Xeon).", "r²SCAN response to a field in VASP, 4 runs (101 atoms): 1,977 to 4,253 s each on 16 vCPUs (AMD EPYC, Intel Xeon).", "r²SCAN+rVV10 force constants in VASP, 4 runs (101 atoms): 885 to 1,668 s each on 16 vCPUs (AMD EPYC, Intel Xeon).", "r²SCAN+rVV10 elastic constants in VASP, 6 runs (101 to 102 atoms): 2,184 to 3,249 s each on 16 vCPUs (AMD EPYC, Intel Xeon).", "HSE06 levels in VASP, 4 runs (101 atoms): 422 to 456 s each on 16 vCPUs (AMD EPYC, Intel Xeon).", "r²SCAN optical spectrum in VASP, 4 runs (101 atoms): 630 to 1,025 s each on 16 vCPUs (AMD EPYC, Intel Xeon)."]}